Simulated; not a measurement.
{"formula": "TlF", "space_group": "P4/nmm", "property": "relaxed structure and formation energy", "method": {"name": "r²SCAN+rVV10", "program": "our DFT code", "known_error": "On layered crystals in our tests, it missed measured formation enthalpies by 0.08 eV per atom and volumes by 1.9% on average; but in 131 F-rich crystals, r²SCAN+rVV10, mostly without a U, made every volume smaller than the measured one, by 6% on average. Its competing phases and elements may have used any of our builds. Put on one zero, their energies agreed within 0.13 meV per atom in nine of ten, but about one magnetic run in fifty ended in another state."}, "notes": ["A learned potential took the relaxation's first steps, and DFT finished it. No distortion of lower symmetry was looked for, except any that an order of spins or orbitals brings, so the crystal may be unstable against one.", "The values with spin–orbit coupling rest on a further run, with no atom moved. All the others leave it out. In our tests on six compounds, our DFT code and VASP differed by 0.01 eV per atom on average in the coupling's effect on the formation energy.", "The hull is built from a list of measured and predicted phases of these elements, in the same method. Most of those were relaxed by a learned potential and then loosely by DFT, which in a few left the potential's cell as it was.", "Without spin–orbit coupling, which lowers free atoms of Tl, Pb, Bi and Po, the cohesive energy is too high.", "The formation energy is relative to hcp Tl and F₂ molecules.", "Without spin–orbit coupling, the gap in r²SCAN+rVV10 of a halide of Tl or Pb is typically about 10% too narrow.", "With spin–orbit coupling a gap in r²SCAN+rVV10 is usually too narrow, so it needn't be nearer the real one than the gap without."], "structure": {"origin_choice": 2, "cell": {"a": 3.643, "c": 6.131}, "sites": [["Tl", "2c", 0.25, 0.25, 0.2395], ["F", "2c", 0.25, 0.25, 0.6343]], "relaxed_in": "r²SCAN+rVV10", "before_relaxation": {"source": "a calculated one from the Materials Project", "space_group": "P4/nmm", "origin_choice": 2, "cell": {"a": 3.689, "c": 6.224}, "sites": [["Tl", "2c", 0.25, 0.25, 0.2442], ["F", "2c", 0.25, 0.25, 0.6358]]}}, "values": {"formation_energy_eV_per_atom": -1.887, "energy_above_hull_meV_per_atom": 0, "cohesive_energy_eV_per_atom": 3.51, "band_gap_eV": 3.1, "gap_is_direct": false, "least_direct_gap_eV": 3.28, "density_g_per_cm3": 9.12, "volume_Å3_per_atom": 20.35, "magnetic_order": "none", "formation_energy_with_spin_orbit_eV_per_atom": -1.802, "band_gap_with_spin_orbit_eV": 2.93, "least_direct_gap_with_spin_orbit_eV": 3.13, "dimensions_of_bonding": 2, "is_polar": false, "nearest_neighbours_Å": {"Tl–F": 2.42}, "neighbours": {"Tl": "5 F (1 at 2.42 and 4 at 2.69 Å)", "F": "5 Tl (1 at 2.42 and 4 at 2.69 Å)"}, "shortest_distances_of_other_pairs_Å": {"Tl–Tl": 3.64}, "lowest_mixture_of_other_formulas": [{"formula": "Tl3F4", "space_group": "R-3m", "share_of_atoms": 0.875, "formation_energy_eV_per_atom": -1.886, "structure_is_from": "Alexandria"}, {"formula": "Tl", "share_of_atoms": 0.125}], "energy_above_that_mixture_meV_per_atom": -237}, "measured": ["Measured on TlF (Pbcm): cohesive energy 582 kJ/mol, or 3.02 eV per atom (heats of formation).", "Measured on TlF (Pbcm): cohesive energy 3.02 eV per atom (heats of formation).", "Measured on TlF (Pbcm): density 8.36 g/cm³ (293 K).", "Measured on TlF (Pbcm): density 8.23 g/cm³ (277 K).", "Measured on TlF (Pbcm): formation enthalpy -324.7 kJ/mol (298 K).", "Measured on TlF (Pbcm): formation enthalpy -325 kJ/mol, or -1.68 eV/atom (298 K).", "Measured: volume 21.91 Å³/atom (diffraction)."], "notes_on_the_results": {"notes": ["Through its 5 F, Tl shares edges with 8 Tl, and corners with 4 Tl (Tl–F–Tl 147°).", "The strongest bonds, judged by their lengths, form layers, and the shortest contact between those is Tl–F at 3.71 Å.", "Another structure of this formula, a measured one (COD 1520823) in space group Pbcm, lies 2 meV per atom below the crystal, which counts as a tie, and has nearly the same volume.", "The relaxed crystal is itself among the listed phases, one from the Materials Project, and the Materials Project or the COD lists a sample in its space group.", "No moments survive from a start with parallel spins.", "The band gap is indirect, from a point near k = (0.23, 0.23, 0) to a point near k = (0.43, 0.02, 0.5). The least direct gap lies at a point near k = (0.42, 0.02, 0.5). Here k is in the reciprocal axes of the conventional cell."]}, "run_times": {"relaxation_and_ground_state": ["Our DFT code, r²SCAN+rVV10 single point, 2 runs (4 atoms): 4 s (64 k-points) and 7 s (100 k-points, spin-polarised) on 4 vCPUs (AMD EPYC).", "Our DFT code, r²SCAN+rVV10 relaxation, 2 runs (4 atoms): 8 s (486 k-points, 2 steps) and 9 s (100 k-points, 9 steps) on 4 vCPUs (AMD EPYC).", "Our DFT code, r²SCAN+rVV10 single point with band energies, 3 runs (4 atoms, 128 k-points): from 5 s (bands at 18 k-points) to 6 s (bands at 20 k-points) on 4 vCPUs (AMD EPYC), summing to 17 s.", "Our DFT code, r²SCAN+rVV10+SOC single point with band energies (4 atoms, 64 k-points, bands at 15 k-points): 6 s on 4 vCPUs (AMD EPYC).", "Our DFT code, r²SCAN+rVV10+SOC single point with band energies (4 atoms, 64 k-points, with a search for the band edges over many further k-points): 6 s on 16 vCPUs (AMD EPYC).", "Together these used 5.0 vCPU-minutes."]}}